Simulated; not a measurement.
{"formula": "K3US4", "space_group": "P2/c", "property": "refractive index and optical absorption", "method": {"name": "r²SCAN+rVV10 by independent particles, moved to HSE06's gap, without excitons, local fields, phonons or spin–orbit coupling", "program": "dft", "known_error": "We have no test on magnets, and in our tests on 54 other crystals with direct gaps over 1.2 eV, it missed the refractive index measured below the gap by 3% on average."}, "notes": ["Spin–orbit coupling, which is left out, splits a partly filled f shell, and may change the gap and this spectrum markedly.", "The onsets share the error of HSE06's gap. We have no test on such magnets, and in our tests on four magnetic dioxides of actinides HSE06 missed the measured gap by 0.3 eV on average.", "Coordinates of k are in the reciprocal axes of the conventional cell.", "The remaining notes are on the crystal's structure and ground state.", "A partly filled 5f shell has several states in r²SCAN, and a calculation can end in one that is up to 0.1 eV per atom above the lowest, with another gap and another ranking of the magnetic orders.", "The ground state's moments on uranium are the spins alone, without the orbital moments that spin–orbit coupling brings. The real moments on uranium, and their order, may be quite different, or they may vanish.", "r²SCAN puts the filled 5f levels of uranium too high and the empty ones too low, so the real gap may be much wider than r²SCAN's.", "With spin–orbit coupling a gap in r²SCAN+rVV10 is usually too narrow, so it needn't be nearer the real one than the gap without.", "r²SCAN+rVV10 can choose the wrong magnetic order, or give one to a crystal that really has none."], "caution": "Some of these results are doubtful; see the notes after them.", "values": {"refractive_index_at_long_wavelengths": 2.08, "electronic_permittivity": 4.32, "refractive_index_at_589_nm": 2.19, "refractive_index_at_589_nm_by_polarisation": {"along a": 2.11, "along b": 2.2, "perpendicular to the ab plane": 2.26}, "birefringence_at_long_wavelengths": 0.116, "birefringence_at_589_nm": 0.156, "abbe_number": null, "onset_of_direct_absorption_at_1_per_μm_eV": 3.21, "onset_above_band_gap_eV": 0.56, "onset_of_direct_absorption_at_10_per_μm_eV": 3.45, "direct_absorption_at_589_nm_per_μm": 0, "efficiency_of_an_ideal_solar_cell_0.5_μm_thick_by_direct_absorption_percent": 3.0}, "structure": {"cell": {"a": 7.674, "b": 8.683, "c": 7.171, "beta": 109.56}, "sites": [["K", "2e", 0, 0.1169, 0.25], ["K", "2e", 0, 0.613, 0.25], ["K", "2f", 0.5, 0.3852, 0.25], ["U", "2f", 0.5, 0.8773, 0.25], ["S", "4g", 0.2801, 0.3269, 0.5425], ["S", "4g", 0.3063, 0.0998, 1.0003]], "relaxed_in": "r²SCAN+rVV10", "starting_structure": "a calculated one from the Alexandria database"}, "ground_state": {"method": "r²SCAN+rVV10", "program": "dft", "energy_above_hull_meV_per_atom": 0, "magnetic_order": "antiferromagnetic"}, "notes_on_the_results": {"notes": ["Every transition is moved up by 1.40 eV, which makes the least direct gap 2.68 eV, as in HSE06. The band gap in HSE06 is 2.66 eV, and without phonons nothing is absorbed between the two.", "The transition across r²SCAN+rVV10's least direct gap, at the zone-boundary point k = (0.5, 0, 0), is forbidden or nearly so: its Kane energy 2|p|²/m is under 0.01 eV. No transition at that point up to 3.0 eV higher has a mean Kane energy of 1 eV.", "Direct absorption that is under 1 per μm, but can still matter in a thick piece, begins at the least direct gap of 2.68 eV.", "Some polarisation reaches 1 per μm at 2.85 eV, and each has done so by 3.23 eV. But they don't all reach it at once until 3.42 eV.", "Up to 10 eV, the mean ε₂, smoothed by 0.1 eV, has 5 peaks, of which the lowest in energy and the most prominent are 3.8 at 3.8 eV, 3.2 at 4.5 eV, 3.6 at 5.7 eV and 4.9 at 6.7 eV.", "The mean index rises by 0.1045 from 656 to 486 nm, for an Abbe number of 11.4, which doesn't count, since the crystal absorbs at or near those wavelengths.", "Sunlight (AM1.5G) offers 4.4 mA/cm² above the band gap of 2.66 eV, of which a film 500 nm thick on a mirror, with no reflection at its front, absorbs 1.4. With only the radiative loss of a perfect absorber with that gap, a film's efficiency would be 3.0%. That is as uncertain as the absorption near the edge.", "The shift exceeds the gap that it corrects, so the strength of the absorption near the edge is uncertain. Where that absorption is strong, the index is uncertain too, even at long wavelengths. In a magnet one shift for all transitions is crude, and those within an ion's own shell, which colour many such crystals, are missing. With uranium, spin–orbit coupling could lower the edge by anything from almost nothing to about 1.2 eV, and no value from this spectrum is corrected for that. If p, d or f levels of uranium form a band edge, spin–orbit coupling mixes them, which can brighten a weak or forbidden transition, though not one that parity forbids, and can shrink the spread between polarisations. r²SCAN+rVV10 misplaces the f levels of uranium, so the transitions from or to them are unreliable."]}, "run_times": {"this_property": ["HSE06 single point with band energies, 2 runs (16 atoms, 20 k-points, bands at 6 k-points, spin-polarised): 12 to 13 min each on 16 vCPUs (Intel Xeon).", "PBEsol+U single point, 2 runs (16 atoms, 6 k-points, spin-polarised): 34 to 64 s each on 4 vCPUs (Intel Xeon).", "PBEsol+U search for the lowest filling of the orbitals (16 atoms, 6 k-points, spin-polarised, light settings): 35 s on 4 vCPUs (Intel Xeon).", "r²SCAN+rVV10 single point with independent-particle optics, 2 runs (16 atoms, 90 k-points, spin-polarised): 2.5 min (1 k-point for the optics, 49 empty bands) and 27 min (104 empty bands, k·p interpolation between the k-points) on 16 vCPUs (Intel Xeon).", "Together these used 15 vCPU-hours."]}}